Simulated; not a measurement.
{"material": "amorphous Al₅₁Si₄₉ oxide", "nominal_atomic_percent": {"Al": 18.58, "O": 63.57, "Si": 17.85}, "how_its_cells_were_made": "The learned potential PET-MAD-S 1.6 cooled 6 melts of about 97 atoms (starting temperature 3500 to 4400 K) at 77 to 96 K/ps, with its pressure corrected to DFT's, to 45% of their starting temperature, and then to 300 K in a few ps. VASP, in r²SCAN+rVV10 without spin, then relaxed each glass's atoms and volume at 0 K. Springs kept the hot anions from pairing. So fast a quench leaves more disorder than a real glass has, and the composition may really crystallise or unmix.", "cell": "Number 3 of 6. One cell's values scatter about the glass's.", "atoms_in_the_cell": {"Al": 18, "O": 61, "Si": 17}, "structure": {"method": "A learned potential's quench, last relaxed in r²SCAN+rVV10 by our DFT code.", "cubic_cell_side_angstrom": 10.506, "positions_angstrom": {"Al": [[7.14, 1.32, 2.69], [0.37, 9.66, 1.27], [0.5, 9.58, 8.87], [10.38, 7.04, 6.57], [3.42, 5.36, 9.4], [8.31, 5.57, 3.05], [1.26, 4.21, 6.98], [3.69, 10.44, 8.29], [5.18, 7.3, 6.3], [2.91, 8.3, 0.16], [6.93, 1.31, 7.96], [7.85, 9.06, 1.48], [2.19, 6.89, 7.84], [3.38, 5.55, 5.44], [8.87, 5.12, 8.69], [10.08, 3.93, 1.02], [4.22, 2.6, 6.54], [4.76, 1.74, 3.96]], "O": [[5.63, 0.04, 8.44], [1.85, 0.23, 8.76], [8.28, 2.11, 3.63], [7.75, 1.0, 9.42], [3.26, 9.53, 6.87], [6.95, 4.84, 3.75], [1.04, 5.83, 6.16], [1.6, 2.75, 9.67], [3.28, 6.32, 3.91], [1.13, 2.45, 7.14], [3.02, 3.95, 6.14], [3.12, 7.1, 9.4], [1.24, 7.85, 3.62], [9.22, 2.56, 0.47], [9.48, 4.21, 2.71], [7.18, 8.76, 3.05], [8.08, 10.09, 5.28], [9.31, 6.78, 3.76], [0.73, 7.9, 7.92], [10.16, 10.3, 7.42], [5.27, 5.62, 5.59], [3.41, 2.07, 0.8], [9.98, 8.45, 5.5], [3.28, 4.59, 0.39], [3.48, 1.75, 7.99], [8.16, 8.89, 7.57], [1.18, 3.64, 1.49], [9.19, 8.1, 0.71], [1.99, 5.16, 8.35], [5.67, 2.34, 2.38], [5.92, 8.58, 5.39], [0.44, 2.03, 3.46], [9.82, 9.29, 2.74], [6.1, 0.41, 3.84], [3.22, 7.98, 1.81], [9.79, 4.07, 7.63], [1.73, 0.21, 4.82], [6.14, 7.22, 7.72], [9.78, 3.47, 5.25], [3.53, 9.0, 4.27], [1.24, 8.81, 10.45], [4.03, 9.49, 9.85], [5.33, 3.1, 5.06], [8.84, 6.44, 7.25], [7.76, 6.05, 1.48], [9.71, 5.35, 10.39], [5.75, 2.64, 7.7], [4.83, 4.88, 8.57], [7.48, 4.25, 6.21], [1.54, 0.13, 2.09], [8.05, 0.4, 1.44], [8.21, 1.84, 6.89], [10.03, 0.02, 10.36], [5.69, 3.09, 10.35], [5.52, 0.61, 0.62], [3.47, 6.91, 6.62], [7.47, 4.19, 8.93], [3.14, 1.83, 3.36], [7.99, 6.74, 9.4], [6.68, 8.91, 0.1], [4.17, 0.97, 5.54]], "Si": [[1.73, 1.05, 3.38], [5.0, 2.11, 0.89], [8.78, 3.3, 6.53], [6.3, 4.44, 5.12], [6.78, 9.49, 4.42], [8.7, 6.63, 0.36], [9.12, 9.63, 6.44], [8.81, 1.08, 0.09], [7.67, 7.42, 7.94], [9.65, 2.9, 3.75], [2.37, 3.29, 0.51], [10.19, 8.12, 3.79], [1.86, 1.83, 8.38], [2.86, 7.77, 3.37], [5.94, 3.79, 8.91], [5.63, 9.95, 10.02], [3.15, 10.14, 5.38]]}}, "density": {"method": "The volume that VASP's r²SCAN+rVV10 gave after the learned potential's quench.", "known_error": "It was 4% from the measured density (root mean square) in 45 oxide glasses and dense films.", "g_per_cm3": 2.78}, "thermal_conductivity": {"method": "Calculated by the harmonic theory of Allen and Feldman, in r²SCAN+rVV10 without spin, by our plane-wave PAW DFT code. That relaxed the cell's atoms again at its volume, to 0.003 eV/Å, and found its force constants by perturbation theory, at 500 eV and Γ. They were interpolated to 4×4×4 wavevectors, with the long-ranged forces of the Born charges. A mode's diffusivity sums its couplings to the others by the heat flux, and we gave that sum's delta function a Gaussian's standard deviation of 1.6 meV, which is four spacings of the lower half of the modes. The modes have Bose–Einstein statistics, and the structure is frozen at every temperature. Anharmonicity, the long free paths of sound waves, any electrons' heat and a film's interfaces are left out.", "known_error": "It usually reads low, and it failed its check on films. For about 55 bulk oxide glasses at room temperature, it gave a median 0.8 of the measured value, and 0.65 to 1.1 for eight in ten. About a quarter of those were measured as diffusivities, which we multiplied by our own heat capacities. For 19 oxide and nitride films the median was 0.8 too, but that range was 0.5 to 1.6, and it predicted the changes between one laboratory's films no better than assuming none. In–Zn and In–Ga–Zn oxides read 0.45 to 0.75, and no oxide of Hf or Zr could be checked. Other temperatures are nearly unchecked, and the cold values can be much lower still, as Si₃N₄'s was at 100 K.", "at_300_k_w_per_m_k": 1.1, "along_x_y_and_z_at_300_k_w_per_m_k": [1.11, 1.01, 1.19], "by_temperature_w_per_m_k": {"100 K": 0.485, "150 K": 0.716, "200 K": 0.886, "250 K": 1.01, "300 K": 1.1, "400 K": 1.23, "500 K": 1.3, "600 K": 1.35}}, "dielectric_response": {"method": "Perturbation theory in r²SCAN+rVV10 by our DFT code, on a shifted 2×2×2 mesh, with the ions' part from the harmonic modes at Γ. One soft mode can dominate that part in a cell.", "known_error": "These weren't themselves checked against measurements. In 356 oxide cells both constants were a median 2% above those of a method in VASP, whose static constant erred by about 25% against measured oxides. That one was 1.6 to 1.8 times too high for five of nine films with much La or Zr, and only 0.4 to 0.6 of the four highest measured constants, those of Nb₂O₅, SrTa₂O₆, LaLuO₃ and a bismuth borate.", "electronic_dielectric_constant": 2.54, "static_dielectric_constant": 6.62, "mean_born_charges_e": {"Al": 2.79, "O": -1.71, "Si": 3.19}}, "run_times": ["r²SCAN+rVV10 relaxation, perturbation theory with a field and Allen–Feldman sums in our DFT code (96 atoms): 239 s on 16 vCPUs (AMD EPYC)."]}